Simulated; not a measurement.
{"formula": "CaAl2GeO6", "space_group": "C2/c", "property": "orbital make-up of the electronic states", "method": {"name": "r²SCAN, with Löwdin's projections of the states", "program": "our DFT code", "known_error": "In our tests on 61 crystals, our DFT code and VASP agreed within 0.05 eV on a centre and 1 point on a share nine times in ten, but another choice of orbitals often changes a share by 10 to 60% of itself, and typically moves a centre by 0.1 eV, or by 0.3 for an early metal's d and 0.7 for a metal's p."}, "notes": ["Our DFT code projects the states on free atoms' orbitals, made orthogonal by Löwdin's method, and our own script averages over energy, so counts and shares are approximate.", "A shell's centre is the mean energy of the middle 80% of its filled states, over all its element's atoms, and its marks are the means around their 10% and 90% points. Its count includes its share of the bonds, so a formally empty shell has one too.", "What a shell has below the lowest energy that is counted, as in the 2s bands of N, O and F, is left out, so its count can be short.", "Energies are from the valence-band top, and states are counted down to −12 eV, or −17 for Ge 4s. A shell may have gaps between its marks, so its centre is a mean and needn't be a level. Weight in a distant band can pull a mark far out, and the centre too.", "The shares of the highest filled and the lowest empty state are means over any states that are degenerate with them. Those within 0.3 eV can differ, since a flatter band nearby can outweigh that state.", "The empty d shell of Ca is projected on for the shares, and not for the counts.", "The d shell of Ca is wide enough to take in part of the neighbours' states, so its weight in the filled states can be too high.", "The remaining notes are on the crystal's structure and ground state.", "The gap in r²SCAN is typically 20 to 30% too narrow, by our tests."], "caution": "Some of these results are doubtful; see the notes after them.", "values": {"filled_shells": {"Al 3p": {"electrons_per_atom": 0.7, "centre_eV": -3.53, "lower_mark_eV": -5.4, "upper_mark_eV": -1.6}, "Ge 4s": {"electrons_per_atom": 0.5, "centre_eV": -7.48, "lower_mark_eV": -7.7, "upper_mark_eV": -5.7}, "Ge 4p": {"electrons_per_atom": 1.0, "centre_eV": -4.29, "lower_mark_eV": -5.6, "upper_mark_eV": -2.6}, "O 2p": {"electrons_per_atom": 5.2, "centre_eV": -2.44, "lower_mark_eV": -5.3, "upper_mark_eV": -0.5}}, "shares_within_0.3_eV_of_the_valence_band_top_percent": {"O 2p": 96, "Ca 3d": 1, "Al 3p": 1, "the rest": 2}, "shares_within_0.3_eV_of_the_conduction_band_bottom_percent": {"Ge 4s": 15, "O 2p": 12, "Ge 4p": 5, "Ca 3d": 2, "Al 3p": 2, "the rest": 65}, "shares_of_the_highest_filled_state_percent": {"O 2p": 96, "Al 3p": 1, "the rest": 2}, "shares_of_the_lowest_empty_state_percent": {"Ge 4s": 14, "O 2p": 9, "Ge 4p": 4, "Ca 3d": 2, "the rest": 71}}, "structure": {"cell": {"a": 8.641, "b": 10.691, "c": 5.872, "beta": 115.61}, "sites": [["Ca", "4e", 0, 0.1047, 0.25], ["Al", "8f", 0.1291, 0.4246, 0.1658], ["Ge", "4e", 0, 0.8055, 0.25], ["O", "8f", 0.0959, 0.2655, 0.0454], ["O", "8f", 0.1204, 0.4479, 0.4639], ["O", "8f", 0.1333, 0.0856, 0.6925]], "relaxed_in": "r²SCAN", "starting_structure": "a calculated one from the Alexandria database"}, "ground_state": {"method": "r²SCAN", "program": "our DFT code", "energy_above_hull_meV_per_atom": 84, "magnetic_order": "none"}, "notes_on_the_results": {"notes": ["The rest of the states lies in shells that aren't named, such as most elements' outer s, or in no orbital, as between the atoms. At the conduction-band bottom it is so large that the named shells are a poor description. Most metals' empty p shells aren't projected on, so their neighbours' counts and shares take in part of that weight."]}, "run_times": {"this_property": ["Our DFT code, r²SCAN single point with density of states, 2 runs (20 atoms, 80 k-points, 891-point k-mesh for the density of states): 30 to 33 s each on 16 vCPUs (AMD EPYC).", "Of these, the runs added for the analysis of the shells (methods run: r²SCAN) used 8.8 vCPU-minutes.", "Of these, the runs added for the analysis of the band edges (methods run: r²SCAN) used 8.0 vCPU-minutes.", "A calculation may also rest on runs that weren't added for it."]}}